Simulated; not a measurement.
{"formula": "Ca2Cu4SnSb3", "space_group": "P-4m2", "property": "Mössbauer parameters", "of": {"nucleus": "121Sb"}, "method": {"name": "r²SCAN", "program": "dft", "known_error": "In our tests its isomer shifts missed 16 measured ones by 0.5 mm/s on average, and its quadrupole couplings missed 83 measured ones of various elements, three of them Sb's, by 10% in the median."}, "notes": ["The parameters are for atoms at rest. Velocities are for the γ ray of 37.13 keV. The coupling is eQVzz, for the ground level's tabulated quadrupole moment Q of −543 mb (Stone, IAEA, INDC(NDS)-0833, 2021). A site's number counts its element's sites in the structure's order.", "The isomer shift is against InSb, from the density at the nucleus by a straight line that is fitted to the measured shifts of 16 sites. In our tests that line put InSb itself at +0.47 mm/s, and not at zero. How well it ranks similar crystals hasn't been tested.", "Spin–orbit coupling is left out, which can move the gradients at and beside Sn and Sb. In our tests it moved some heavy elements' by next to nothing, and Bi's in Bi₂Se₃ by over half."], "structure": {"cell": {"a": 4.385, "c": 11.049}, "sites": [["Ca", "2g", 0, 0.5, 0.2333], ["Cu", "1a", 0, 0, 0], ["Cu", "1b", 0.5, 0.5, 0], ["Cu", "2g", 0, 0.5, 0.6394], ["Sn", "1c", 0.5, 0.5, 0.5], ["Sb", "1d", 0, 0, 0.5], ["Sb", "2g", 0, 0.5, 0.8671]], "relaxed_in": "r²SCAN", "starting_structure": "a guess, made by putting other elements into a known structure and scaling its cell"}, "values": {"sites": {"Sb1": {"isomer_shift_mm_per_s": -0.58, "quadrupole_coupling_mm_per_s": 7.85, "Vzz_1e21_V_per_m2": -17.9, "asymmetry": 0, "Vzz_axis": "along c"}, "Sb2": {"isomer_shift_mm_per_s": 2.06, "quadrupole_coupling_mm_per_s": 0.78, "Vzz_1e21_V_per_m2": -1.78, "asymmetry": 0.3, "Vzz_axis": "along c (towards a neighbouring Cu)"}}, "mean_isomer_shift_mm_per_s": 1.18}, "ground_state": {"method": "r²SCAN", "program": "dft", "energy_above_hull_meV_per_atom": 47, "magnetic_order": "none"}, "notes_on_the_results": {"notes": ["By Löwdin's projections, Sb1's valence shell holds 1.67 s and 3.66 p electrons, of which the p orbital along the axis of Vzz holds 1.43 electrons, and the two across it 1.11 each on average; Sb2's valence shell holds 1.60 s and 4.21 p electrons, of which the p orbital along the axis of Vzz holds 1.41 electrons, and the two across it 1.40 each on average. These counts move charge from anions to cations, so they compare only between sites with like neighbours, and to about 0.03 electron. In our tests such counts followed large changes of a gradient, but not always those of about 10%. In a few test crystals an s electron was worth about −19 mm/s of shift, and a p electron +1."]}, "run_times": {"this_property": ["r²SCAN single point with electric field gradients (10 atoms, 1,960 k-points): 70 s on 16 vCPUs (Intel Xeon).", "r²SCAN single point with electric field gradients (10 atoms, 800 k-points): 1.8 min on 4 vCPUs (Intel Xeon).", "r²SCAN single point (10 atoms, 384 k-points): 79 s on 4 vCPUs (Intel Xeon).", "Together these used 31 vCPU-minutes."]}}